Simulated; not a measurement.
{"formula": "MgHg3Te4", "space_group": "P-43m", "property": "self-trapping of a carrier as a small polaron", "of": {"carrier": "electron"}, "method": {"name": "r²SCAN+rVV10 supercell at one k-point, searched from several distortions in PBEsol, with the carrier's self-interaction avoided by taking its energy from an orbital of the distorted, neutral cell and its forces from a run with a twentieth of it", "program": "VASP 6.6.1, with our DFT code for the permittivities", "known_error": "In 34 cases in oxides and halides, of which only three were free holes, it agreed with measurement on whether a carrier traps itself."}, "notes": ["A starting distortion around a single atom was calculated for Hg, and for no other element.", "The values leave out spin–orbit coupling.", "The remaining notes are on the crystal's structure and ground state.", "The ground state's two gaps alone don't show whether spin–orbit coupling has inverted the bands.", "With spin–orbit coupling a gap in r²SCAN+rVV10 is usually too narrow, unless the bands are inverted, so it needn't be nearer the real one than the gap without."], "caution": "Some of these results are doubtful; see the notes after them.", "structure": {"cell": {"a": 6.504}, "sites": [["Mg", "1a", 0, 0, 0], ["Hg", "3c", 0, 0.5, 0.5], ["Te", "4e", 0.2473, 0.2473, 0.2473]], "relaxed_in": "r²SCAN+rVV10", "starting_structure": "a calculated one, made by putting other elements into a structure from the Materials Project or the Crystallography Open Database and relaxing it with the learned potential PET-OMat"}, "values": {"trapping_energy_eV": 0.0}, "ground_state": {"method": "r²SCAN+rVV10", "program": "our DFT code", "energy_above_hull_meV_per_atom": 13, "magnetic_order": "none"}, "notes_on_the_results": {"notes": ["The supercell has 48 atoms, and its images lie 11.3 Å apart. In that cell, at one mean-value k-point, away from Γ, VASP relaxed one starting distortion with PBEsol, in which it never bound the electron, and then that one with r²SCAN+rVV10. In r²SCAN+rVV10, at that k-point, the undistorted cell's lowest empty orbital is 52% on Hg and 47% on Te, counting only what lies within spheres about the atoms, which would miss much of it if it is s-like.", "No self-trapped electron was found. From the likeliest starting structure it spread too far to count as localised in both functionals, even when the forces that it exerts on the atoms were artificially increased. So the trapping energy is given as 0. A large polaron, wider than the cell, isn't ruled out.", "Another form of this crystal is 1 meV per atom lower, so this one may be unstable to a distortion that this supercell can't hold.", "The remaining notes are on the crystal's structure and ground state.", "In r²SCAN+rVV10, a gap as narrow as this crystal's is often half the real one, or less."]}, "run_times": {"this_property": ["Our DFT code, r²SCAN single point, 2 runs (8 atoms): 5 s (32 k-points) and 10 s (128 k-points) on 4 vCPUs (Intel Xeon 6975P-C).", "Our DFT code, r²SCAN single point with band energies, 2 runs (8 atoms, 5×5×5 k-mesh): 12 s (bands at 8 k-points) and 26 s (bands at 36 k-points) on 4 vCPUs (Intel Xeon).", "Our DFT code, r²SCAN DFPT permittivity and Born charges with their ground state (8 atoms, 32 k-points): 5.0 min on 4 vCPUs (Intel Xeon 6975P-C).", "Our DFT code, r²SCAN DFPT Γ-point phonons with their ground state (8 atoms, 32 k-points): 13 min on 4 vCPUs (Intel Xeon 6975P-C).", "pydefect, finite-size charge corrections: 3 s on 4 vCPUs (AMD EPYC)."]}}